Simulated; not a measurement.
{"formula": "C18H14ClP", "space_group": "P-1", "property": "orbital make-up of the electronic states", "method": {"name": "r²SCAN+rVV10, with Löwdin's projections of the states", "program": "our DFT code", "known_error": "In our tests on 61 crystals, our DFT code and VASP agreed within 0.05 eV on a centre and 1 point on a share nine times in ten, but another choice of orbitals often changes a share by 10 to 60% of itself, and typically moves a centre by 0.1 eV, or by 0.3 for an early metal's d and 0.7 for a metal's p."}, "notes": ["Our DFT code projects the states on free atoms' orbitals, made orthogonal by Löwdin's method, and our own script averages over energy, so counts and shares are approximate.", "A shell's centre is the mean energy of the middle 80% of its filled states, over all its element's atoms, and its marks are the means around their 10% and 90% points. Its count includes its share of the bonds, so a formally empty shell has one too.", "Energies are from the valence-band top, and states are counted down to −12 eV, or −17 for C 2p, P 3p and Cl 3p. A shell may have gaps between its marks, so its centre is a mean and needn't be a level. Weight in a distant band can pull a mark far out, and the centre too.", "The shares of the highest filled and the lowest empty state are means over any states that are degenerate with them. Those within 0.3 eV can differ, since a flatter band nearby can outweigh that state.", "The rest of the states lies in shells that aren't named, such as most elements' outer s, or in no orbital, as between the atoms.", "The remaining notes are on the crystal's structure and ground state.", "In a crystal of molecules, the gap in r²SCAN+rVV10 was typically 35 to 45% narrower than by G₀W₀ in our tests."], "structure": {"cell": {"a": 8.298, "b": 10.208, "c": 10.25, "alpha": 111.77, "beta": 99.22, "gamma": 111.54}, "sites": [["C", "2i", 0.0054, 0.0285, 0.2533], ["C", "2i", 0.0191, 0.8006, 0.2665], ["C", "2i", 0.0383, 0.0819, 0.6926], ["C", "2i", 0.1045, 0.0202, 0.1559], ["C", "2i", 0.1157, 0.7917, 0.1663], ["C", "2i", 0.1565, 0.9, 0.1102], ["C", "2i", 0.1765, 0.4958, 0.268], ["C", "2i", 0.1766, 0.6361, 0.3626], ["C", "2i", 0.2121, 0.5206, 0.7971], ["C", "2i", 0.2797, 0.6463, 0.7622], ["C", "2i", 0.3042, 0.5412, 0.9354], ["C", "2i", 0.3362, 0.4788, 0.2852], ["C", "2i", 0.3446, 0.7579, 0.4742], ["C", "2i", 0.4344, 0.7889, 0.8633], ["C", "2i", 0.4603, 0.6842, 0.0366], ["C", "2i", 0.5004, 0.6023, 0.3979], ["C", "2i", 0.4741, 0.1921, -0.0007], ["C", "2i", 0.5055, 0.7436, 0.4926], ["H", "2i", 0.0343, 0.8775, 0.7096], ["H", "2i", 0.0494, 0.3993, 0.1791], ["H", "2i", 0.114, 0.0746, 0.6154], ["H", "2i", 0.1415, 0.1073, 0.1153], ["H", "2i", 0.1612, 0.7012, 0.1333], ["H", "2i", 0.2314, 0.8914, 0.0325], ["H", "2i", 0.2119, 0.6311, 0.6538], ["H", "2i", 0.2553, 0.4454, 0.9647], ["H", "2i", 0.3339, 0.3698, 0.2101], ["H", "2i", 0.3518, 0.0814, 0.9208], ["H", "2i", 0.3678, 0.1582, 0.4199], ["H", "2i", 0.3749, 0.4103, 0.5869], ["H", "2i", 0.4845, 0.8842, 0.8336], ["H", "2i", 0.4699, 0.3021, 0.8566], ["P", "2i", 0.0266, 0.3309, 0.6469], ["Cl", "2i", 0.3569, 0.9368, 0.5965]], "relaxed_in": "r²SCAN+rVV10", "starting_structure": "a measured one from the Crystallography Open Database"}, "values": {"filled_shells": {"C 2p": {"electrons_per_atom": 3.1, "centre_eV": null, "lower_mark_eV": null, "upper_mark_eV": -1.2}, "H 1s": {"electrons_per_atom": 0.7, "centre_eV": -5.86, "lower_mark_eV": -10.0, "upper_mark_eV": -3.1}, "P 3p": {"electrons_per_atom": 3.0, "centre_eV": -3.02, "lower_mark_eV": null, "upper_mark_eV": -0.1}, "Cl 3p": {"electrons_per_atom": 5.1, "centre_eV": -3.47, "lower_mark_eV": -6.8, "upper_mark_eV": -1.5}}, "shares_within_0.3_eV_of_the_valence_band_top_percent": {"C 2p": 44, "P 3p": 40, "Cl 3p": 2, "H 1s": 1, "the rest": 12}, "shares_within_0.3_eV_of_the_conduction_band_bottom_percent": {"C 2p": 85, "P 3p": 3, "H 1s": 1, "Cl 3p": 1, "the rest": 10}, "shares_of_the_highest_filled_state_percent": {"C 2p": 45, "P 3p": 39, "Cl 3p": 3, "H 1s": 1, "the rest": 12}, "shares_of_the_lowest_empty_state_percent": {"C 2p": 84, "P 3p": 3, "H 1s": 1, "Cl 3p": 1, "the rest": 11}}, "ground_state": {"method": "r²SCAN+rVV10", "program": "our DFT code", "energy_above_hull_meV_per_atom": 200, "magnetic_order": "none"}, "notes_on_the_results": {"notes": ["Part of C 2p lies far down, among the s bands, which pull its lower mark down to −11.3 eV, and can pull its centre too, which comes out at −5.14 eV, so neither is given as a value.", "Part of P 3p lies far down, among the s bands, which pull its lower mark down to −9.5 eV, so that isn't given as a value.", "The remaining notes are on the crystal's structure and ground state.", "Its volume ends 8% smaller than in the measured structure from which it began. The calculation leaves out thermal and zero-point expansion."]}, "run_times": {"this_property": ["Our DFT code, r²SCAN+rVV10 single point with density of states (68 atoms, 36 k-points, 392-point k-mesh for the density of states): 5.7 min on 16 vCPUs (Intel Xeon)."]}}